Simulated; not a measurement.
{"formula": "Pd2CuZn3Al3", "space_group": "P-62m", "property": "optical response and colour of a metal", "method": {"name": "r²SCAN", "program": "dft", "known_error": "In our tests on 21 metals, its reflectance near 633 nm missed the measured one by 4 percentage points in the median, but by 19 to 28 in copper, TiN and AuAl₂, and in an earlier test by 38 in VN."}, "notes": ["The spectrum is that of independent particles, without local fields or spin–orbit coupling. The free electrons' damping isn't calculated, but taken as 0.1 eV. The transitions between bands are smeared by 0.1 eV, and their lifetimes, which would smooth peaks and dips, are left out.", "A reflectance is a flat surface's at normal incidence, and the colour is that of its mirror reflection in daylight. They and ε are means over polarisations. The film is free-standing and has that mean ε, and the sunlight is AM1.5G. The sphere is far smaller than the wavelength, and a value for a range is a mean over photon energy.", "The lowest plasmon is taken as the first energy at which ε₁ rises through zero with an ε₂ under 2, or under 5 if that zero is sharp. The strongest peak of energy loss can lie far higher. Over 8 eV ε₁ often grazes zero, so the plasmon can be many eV wide, and another zero could have counted. Its energy hasn't been tested against measurement."], "values": {"unscreened_plasma_energy_of_free_electrons_eV": 5.92, "least_unscreened_plasma_energy_over_polarisations_eV": 5.03, "polarisation_of_plasmon_and_onset": "across c", "lowest_plasmon_eV": 16.13, "interband_onset_eV": null, "reflectance_percent": {"450 nm": 62, "550 nm": 64, "633 nm": 66, "650 nm": 66}, "permittivity_at_633_nm": {"ε1": -12, "ε2": 24}, "interband_ε2": {"0.5 eV": 84, "0.75 eV": 63, "1 eV": 43, "1.25 eV": 26, "1.5 eV": 33, "2 eV": 23, "3 eV": 14, "5 eV": 6.3}, "plasmonic_quality_−ε1/ε2_at_633_nm": 0.49, "colour_CIELAB": {"L*": 84, "a*": 1, "b*": 1, "C*": 2}, "sunlight_absorbed_by_an_opaque_piece_percent": 31, "daylight_through_a_10_nm_film_percent": 20, "width_of_hyperbolic_range_eV": 0.0, "absorption_of_a_small_sphere_in_water_um2_per_um3": {"400 to 700 nm": 13, "700 to 1350 nm": 3.8}, "mean_interband_ε2_from_800_to_2500_nm": 46}, "structure": {"cell": {"a": 7.196, "c": 2.841}, "sites": [["Pd", "2c", "1/3", "2/3", 0], ["Cu", "1b", 0, 0, 0.5], ["Zn", "3f", 0.2831, 0, 0], ["Al", "3g", 0.6292, 0, 0.5]], "relaxed_in": "r²SCAN", "starting_structure": "a calculated one from the Alexandria database"}, "ground_state": {"method": "r²SCAN", "program": "dft", "energy_above_hull_meV_per_atom": 89, "magnetic_order": "none"}, "notes_on_the_results": {"notes": ["The free electrons' plasma energy is 5.92 eV (6.3 across c and 5.0 along c). The plasmon is given for light polarised across c, where the crystal conducts best. With the transitions between bands, the lowest plasmon lies at 16.13 eV, where that polarisation's ε₁ rises through zero and ε₂, with the free electrons' part, is 0.81.", "For light polarised across c, the ε₂ of the transitions between bands is already over 1 at 0.3 eV, the lowest energy that is looked at, so no onset is given. A clear window, in which it stays under 1 just above the plasmon, is looked for only where the plasmon lies under 5 eV.", "At 633 nm, by axis, ε is −7.6 + 21i across c and −21 + 31i along c. Depending on the polarisation, it reflects 62% across c and 74% along c, a contrast of 12 points.", "The absorption of a small sphere of it in water has no strong, clear peak between 0.5 and 5 eV, but rises to 85 μm² per μm³ by 5 eV. The sphere's plasmon needs ε₁ near −3.5 and a small ε₂.", "From 1.34 eV to 1.44 eV, ε₁ is negative for one polarisation and positive for another. But to count as hyperbolic it has to be larger in size than ε₂ in both, and no such range is 0.05 eV wide. Within that stretch it comes nearest at 1.40 eV, where ε is −13 + 25i across c and 1.5 + 43i along c."]}, "run_times": {"this_property": ["r²SCAN single point with independent-particle optics (9 atoms, 540 k-points, 101 bands, k·p interpolation between the k-points): 93 s on 4 vCPUs (Intel Xeon)."]}}